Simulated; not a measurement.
{"formula": "La2OCl3", "space_group": "C2/m", "property": "band gap", "method": {"name": "HSE06, without phonons or spin–orbit coupling, but for the values that name the coupling", "program": "dft", "known_error": "In our tests on 150 semiconductors to which it gave 1 to 4 eV, HSE06 missed the measured gap by 0.3 eV on average, and was up to about 1 eV too narrow in ionic ones."}, "notes": ["Coordinates of k are in the reciprocal axes of the conventional cell."], "values": {"band_gap_eV": 1.76, "gap_type": "indirect", "valence_top_at": "zone-boundary point k = (1, 0, −0.5)", "conduction_bottom_at": "zone-boundary point k = (0, 0, 0.5)", "least_direct_gap_eV": 1.79, "least_direct_gap_at": "zone-boundary point k = (0, 0, 0.5)", "band_gap_with_spin_orbit_eV": 1.77}, "structure": {"cell": {"a": 15.675, "b": 4.142, "c": 10.429, "beta": 116.38}, "sites": [["La", "4i", 0.0904, 0, 0.4471], ["La", "4i", 0.3674, 0, 0.2065], ["O", "4i", 0.0816, 0, 0.6723], ["Cl", "4i", 0.1613, 0, 0.0159], ["Cl", "4i", 0.2676, 0, 0.3841], ["Cl", "4i", 0.4445, 0, 0.7715]], "relaxed_in": "r²SCAN+rVV10", "starting_structure": "a calculated one from the Open Quantum Materials Database"}, "ground_state": {"method": "r²SCAN+rVV10", "program": "dft", "energy_above_hull_meV_per_atom": 26, "band_gap_eV": 1.28, "magnetic_order": "none"}, "notes_on_the_results": {"notes": ["The gap with spin–orbit coupling is HSE06's, plus the 0.01 eV that the coupling adds to the gap in r²SCAN on this structure."]}, "run_times": {"this_property": ["HSE06 single point with band energies (12 atoms, 54 k-points, bands at 9 k-points): 54 s on 16 vCPUs (Intel Xeon).", "r²SCAN single point, 2 runs (12 atoms): 12 s (36 k-points) and 29 s (144 k-points) on 4 vCPUs (Intel Xeon).", "r²SCAN single point with band energies, 2 runs (12 atoms, 36 k-points): 11 s (bands at 59 k-points) and 16 s (bands at 87 k-points) on 16 vCPUs.", "r²SCAN single point with band energies (12 atoms, 36 k-points, bands at 26 k-points): 28 s on 4 vCPUs (Intel Xeon).", "r²SCAN+SOC single point with band energies (12 atoms, 36 k-points, with a search for the band edges over many further k-points): 18 s on 16 vCPUs (Intel Xeon).", "Together these used 31 vCPU-minutes.", "Of these, the runs added for a study of the band edges with spin–orbit coupling (methods run: r²SCAN, r²SCAN+SOC) used 17 vCPU-minutes.", "A calculation may also rest on runs that weren't added for it."]}}